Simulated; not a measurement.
{"property": "binding of a point defect to a dislocation", "host": "GaSb", "host_structure": "zinc-blende", "dislocation": "90° Shockley partial", "burgers_vector": "1/6⟨112⟩, 2.50 Å long", "line": "⟨110⟩", "glide_plane": "{111}", "core": "Sb core", "form": "glide set, with the double-period reconstruction", "defect": "interstitial O", "series": ["Interstitials at the 90° Shockley partial (Sb core; double period) in GaSb, by defect", "Interstitial O at the dislocations of GaSb, by dislocation"], "definition": "The defect's energy in the perfect crystal less that at its best place found at the core, each over the same cell without it, so that a positive value means attraction. The defect is defined by the atoms added and removed, and may take any shape. The main value has the Fermi level at the middle of each method's own gap, and on each side the charge that HSE06 makes stable there, among those found. The cores' own bands keep their filling.", "cell": "A periodic cell of 576 atoms, 17.3 Å long along the line, has two straight dislocations of opposite sign, joined by a ribbon of intrinsic stacking fault. Each lies 21 Å from the nearest other, and the cell was strained to cancel its mean stress, except along the line. The two cores are chemically unlike, and can carry opposite charges, which shifts each one's electrostatic potential. One dislocation takes the defect.", "method": "Plane-wave PAW DFT in our DFT code, at 0 K, with no vibrations or spin–orbit coupling. Every run has a cutoff of 330 eV (the middle of its fade, and below the program's default for many elements), with our DFT code's larger frozen core for Sb, and Gaussian smearing of 0.01 eV. r²SCAN relaxed the structures, at its own lattice. The values in HSE06 and a dielectric-dependent r²SCAN hybrid (6.4% exact exchange, which is 1/ε∞ in r²SCAN) are single points on those. Each supercell's energy follows our DFT code's search for lower electronic states, magnetic ones included. The reference is a perfect supercell of 576 atoms with the same length along the line. Forces are under 0.02 eV/Å, at the k-point (¼, ¼, ¼). Charged cells have Kumagai and Oba's correction, with r²SCAN's static permittivity (a mean of 16.8), and the two cells are aligned by the potential at the atoms farthest from the cores. A charge counts only where our own test finds its carriers bound to the defect, and not spread through the cell or along a core. A carrier that only a hybrid's own relaxation would trap is missed.", "search": "At the core the learned potential PET-MAD made 96 relaxations, from unlike hollows and other places and from random leaps. At each charge of the main search another learned potential relaxed 76 starts. In 168 more in all, the interstitial had changed places with a near atom. DFT relaxed 22 structures: the lowest of those, and at other charges its own lowest and some with a bond opened. The perfect crystal was searched likewise, with 5 in DFT.", "known_errors": "This kind of calculation missed its small check against measurements. In Si, r²SCAN binds neutral O 44% and neutral B 90% more strongly than measured, and neutral Au 53% more weakly, though measurements average over sites. A weaker check of sites, mostly against images of nitride alloys, passed with 9 of 10: in eight cases in GaN, AlN and diamond (four from one experiment) r²SCAN puts the solute on the observed side of the core, as its size alone would, and in GaN it picks the dislocation that gathers more Al, but not the one that gathers more Mg. Binding energies in other hosts, and the charge levels, are unchecked. In 15 repeats, a cell with 1.8 times the atoms changed r²SCAN's binding by 0.025 eV (3%) on average, and by up to 0.08 eV (20%) for a charged dopant in GaAs. In 5, a longer line changed it by 0.016 eV (1%) on average. In 29 random cases, two searches from different seeds, one twice as wide and neither with exchanges of atoms, gave main values within 0.05 eV in 25. For a vacancy and an interstitial in SiC they differed by 0.6 and 0.7 eV (19 and 66%). In 6 cases the energy at some charge differed by over 0.1 eV, so the other charges and the levels are less sure. On 67 bindings in 14 semiconductors, r²SCAN in VASP differed by 0.024 eV (2%) on average, and at most by 0.18 eV (43%), for Cu in InP. That leaves out five in which VASP ended in another spin state, and those in which it gave no value. In 58 tests of r²SCAN, PBEsol and RPBE on small cells, these settings gave forces within 0.5% of those at 600 eV with the default cores.", "doubts": ["Some of these results are doubtful; see the notes after them."], "charge": {"at_the_core": 0, "in_the_perfect_crystal": 0}, "binding_energy_eV": {"r²SCAN": 0.7, "HSE06": 0.72, "dielectric-dependent r²SCAN hybrid": 0.72}, "by_charge": {"+2": {"r²SCAN at the core": "leaves holes in a band", "r²SCAN in the perfect crystal": "not calculated"}, "0": {"r²SCAN at the core": "1 Ga + 1 Sb at 1.83–1.95 Å, 0.0 μB", "r²SCAN in the perfect crystal": "1 Ga + 1 Sb at 1.81–1.93 Å, 0.0 μB", "binding_eV": {"r²SCAN": 0.7, "HSE06": 0.72}}, "−2": {"r²SCAN at the core": "1 Ga + 1 Sb at 1.82–1.94 Å, 0.0 μB, but not stable while the clean core is neutral, so the core itself may hold these carriers", "r²SCAN in the perfect crystal": "3 Ga at 1.96 Å, 0.0 μB, and metastable, as freeing carriers to a band gains 0.57 eV"}, "−3": {"r²SCAN at the core": "1 Ga + 1 Sb at 1.82–1.94 Å, 1.0 μB, but not stable while the clean core is neutral, so the core itself may hold these carriers", "r²SCAN in the perfect crystal": "not calculated"}}, "charge_levels": {"about": "Transitions between the charges that count, in eV above the perfect crystal's valence edge, so with no shallow, hydrogen-like ones. HSE06 has only the charges that r²SCAN makes stable, or nearly so, in or near its gap, at the core or in the crystal. The core's are given only within the window in which the clean core stays neutral, as judged by the clean array's bands and by opening a bond to trap two carriers. Here it's narrowed by a deeper trap, which separate runs found by relaxing a guest's charged form without the guest.", "r²SCAN": {"crystal's_gap": 0.42, "in_the_perfect_crystal": "none found", "window": [0.07, 0.2], "at_the_core": "none found", "binding_eV_with_the_Fermi_level_at_the_window's_ends": [0.7, 0.7]}, "HSE06": {"crystal's_gap": 0.78, "in_the_perfect_crystal": "none found", "window": [0.1, 0.42], "at_the_core": "none found", "binding_eV_with_the_Fermi_level_at_the_window's_ends": [0.72, 0.72]}}, "by_place": {"about": "r²SCAN's binding at each unlike place that it relaxed, with the charge 0 there and in the perfect crystal. It leaves out 1 where the defect didn't hold that charge or the other dislocation changed, which may be lower.", "columns": ["x from the core's middle (Å)", "y", "the clean site's volume (% over the crystal's)", "nearest atoms", "binding (eV)"], "rows": [[1.6, 2.6, 4.5, "1 Ga + 1 Sb at 1.83–1.95 Å", 0.7], [0.7, 0.4, 3.4, "1 Ga + 1 Sb at 1.83–1.94 Å", 0.65], [-0.1, 0.3, 4.7, "1 Ga + 1 Sb at 1.83–1.94 Å", 0.64], [3.2, 0.0, 2.9, "1 Ga + 1 Sb at 1.85–1.94 Å", 0.62], [-2.6, -0.1, 2.9, "1 Ga + 1 Sb at 1.85–1.93 Å", 0.61], [0.2, -1.3, 1.9, "3 Ga at 1.88–1.99 Å", 0.4]]}, "structures_in_r²SCAN": {"about": "Of the main states. Atoms are given in Å from the guest, with z along the line, and at the core y normal to {111}. The crystal's nearest neighbours are 2.66 Å apart. An interstitial's clean site is the six nearest atoms of the clean cell. A Löwdin charge depends on its basis, and suits only a comparison of the two places.", "clean_core": {"period_ang": 8.67, "in_8.67_ang_of_line": {"rings_of_3_4_5_or_7_atoms": {"5": 4, "7": 8}, "atoms_without_their_four_usual_neighbours": {"Sb bonded to 3 Ga and 1 Sb": 4}}, "shortest_and_longest_bonds_ang": {"Ga–Sb": [2.6, 2.78], "Sb–Sb": [2.91, 2.91]}, "least_and_greatest_bond_angle_deg": [95, 134]}, "at_the_core": {"ang_from_the_core's_middle": 3.0, "side": "away from the extra half-plane (stretched)", "clean_site's_Voronoi_volume_percent_over_the_crystal's": 4.5, "nearest_atoms": "1 Ga + 1 Sb at 1.83–1.95 Å", "host_atoms_that_moved_over_0.3_bonds": 0, "Lowdin_charge_e": -0.78, "moment_added_to_the_cell_muB": 0.0, "atoms": ["O 0.00 0.00 0.00", "Ga 1.45 1.12 0.07", "Sb -1.93 0.13 0.21", "Ga -2.36 -2.45 0.54", "Sb 2.76 0.32 -2.11", "Sb 2.69 0.36 2.29", "Ga -2.77 1.18 -2.10", "Sb -0.75 -3.40 -1.33", "Sb 1.89 -3.39 -0.13", "Ga -2.72 1.16 2.51", "Sb 1.18 3.80 0.09", "Sb -1.19 0.31 -4.09", "Ga 2.94 -2.29 2.15", "Ga -0.50 -2.27 -3.77", "Ga 3.19 -2.32 -2.18", "Ga 1.35 1.23 -4.20", "Sb -1.18 0.30 4.59"]}, "in_the_perfect_crystal": {"nearest_atoms": "1 Ga + 1 Sb at 1.81–1.93 Å", "host_atoms_that_moved_over_0.3_bonds": 0, "Lowdin_charge_e": -0.79, "moment_added_to_the_cell_muB": 0.0, "relaxation_volume_from_the_cell's_pressure_ang3": 14.4, "atoms": ["O 0.00 0.00 0.00", "Ga -0.87 -0.02 -1.58", "Sb 0.79 -1.21 1.28", "Sb -0.79 2.60 -1.47", "Ga -0.69 -0.23 3.22", "Ga 3.21 -0.23 0.97", "Sb -3.27 -1.09 -1.36", "Sb 0.55 -1.09 -3.52", "Sb -0.69 2.42 2.98", "Ga -1.95 3.32 0.80", "Ga 0.54 -3.81 0.84", "Sb 3.02 2.42 0.84", "Ga 1.76 3.32 -1.33", "Sb -3.19 -1.09 3.02", "Ga -4.44 -0.19 0.84", "Ga 3.05 -0.19 -3.46", "Sb 4.31 -1.09 -1.29"]}}, "notes_on_the_results": {"doubts": ["In r²SCAN the clean cell would itself take up charge at that Fermi level, so the neutral line isn't the true reference there.", "Our DFT code warned of gap_may_close in HSE06 and the dielectric-dependent r²SCAN hybrid."]}, "run_times": ["r²SCAN relaxation of the host alone in the dipole's cell, with a search for lower electronic states, in our DFT code (576 atoms): 64 s on one H100.", "a search of a defect's sites and shapes, with the learned potential PET-MAD, 2 runs (576 atoms): 301 to 327 s each on 16 vCPUs (Intel Xeon).", "r²SCAN relaxation of the defect in the dipole's cell, with a search for lower electronic states, in our DFT code, 22 runs (577 atoms): 63 to 198 s each on one H100.", "relaxations with a learned potential, and not DFT, 11 runs (577 atoms): 8 to 33 s each on one shared H100.", "r²SCAN relaxation of the host after the guest has left, in the dipole's cell, with a search for lower electronic states, in our DFT code, 4 runs (576 atoms): 76 to 104 s each on one H100.", "HSE06 single point of the defect in the dipole's cell, with a search for lower electronic states, in our DFT code, 3 runs (577 atoms): 163 to 170 s each on one H100.", "HSE06 single point of the host alone in the dipole's cell, with a search for lower electronic states, in our DFT code (576 atoms): 132 s on one H100.", "r²SCAN relaxation of carriers that the clean core traps, in the dipole's cell, with a search for lower electronic states, in our DFT code, 2 runs (576 atoms): 67 to 74 s each on one H100.", "HSE06 single point of carriers that the clean core traps, in the dipole's cell, with a search for lower electronic states, in our DFT code (576 atoms): 142 s on one H100.", "dielectric-dependent r²SCAN hybrid single point of the defect in the dipole's cell, with a search for lower electronic states, in our DFT code (577 atoms): 180 s on one H100.", "dielectric-dependent r²SCAN hybrid single point of the host alone in the dipole's cell, with a search for lower electronic states, in our DFT code (576 atoms): 180 s on one H100.", "r²SCAN relaxation of the host alone in the perfect supercell, with a search for lower electronic states, in our DFT code (576 atoms): 57 s on one H100.", "r²SCAN relaxation of the defect in the perfect supercell, with a search for lower electronic states, in our DFT code, 5 runs (577 atoms): 60 to 82 s each on one H100.", "HSE06 single point of the defect in the perfect supercell, with a search for lower electronic states, in our DFT code, 2 runs (577 atoms): 162 to 163 s each on one H100.", "HSE06 single point of the host alone in the perfect supercell, with a search for lower electronic states, in our DFT code (576 atoms): 136 s on one H100.", "dielectric-dependent r²SCAN hybrid single point of the defect in the perfect supercell, with a search for lower electronic states, in our DFT code (577 atoms): 182 s on one H100.", "dielectric-dependent r²SCAN hybrid single point of the host alone in the perfect supercell, with a search for lower electronic states, in our DFT code (576 atoms): 161 s on one H100."]}